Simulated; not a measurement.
{"formula": "Ni3RuIr3", "space_group": "P6_3/m", "property": "orbital make-up of the electronic states", "method": {"name": "r²SCAN, with Löwdin's projections of the states", "program": "our DFT code", "known_error": "In our tests on 61 crystals, our DFT code and VASP agreed within 0.05 eV on a centre and 1 point on a share nine times in ten, but another choice of orbitals often changes a share by 10 to 60% of itself, and typically moves a centre by 0.1 eV, or by 0.3 for an early metal's d and 0.7 for a metal's p."}, "notes": ["Our DFT code projects the states on free atoms' orbitals, made orthogonal by Löwdin's method, and our own script averages over energy, so counts and shares are approximate.", "A shell's centre is the mean energy of the middle 80% of its filled states, over all its element's atoms, and its marks are the means around their 10% and 90% points. Its count includes its share of the bonds, so a formally empty shell has one too.", "Energies are from the Fermi level, and states are counted down to −12 eV. A shell may have gaps between its marks, so its centre is a mean and needn't be a level. Weight in a distant band can pull a mark far out, and the centre too.", "Densities of states are of both spins, and are converged to about 5%, except beside narrow peaks and in dips. Those at the Fermi level are averaged over about 0.1 eV, so beside a steep edge they take in its tail.", "The rest of the states lies in shells that aren't named, such as most elements' outer s, or in no orbital, as between the atoms. Most metals' empty p shells aren't projected on, so their neighbours' counts and shares take in part of that weight.", "These states are calculated without spin–orbit coupling, which would split Ir 5d.", "The remaining notes are on the crystal's structure and ground state.", "r²SCAN can give a metal moments that are too large, or that the real one lacks, and can choose the wrong order."], "structure": {"cell": {"a": 6.949, "c": 4.244}, "sites": [["Ni", "6h", 0.0409, 0.2281, 0.25], ["Ru", "2c", "1/3", "2/3", 0.25], ["Ir", "6h", 0.4622, 0.3724, 0.25]], "relaxed_in": "r²SCAN", "starting_structure": "a calculated one from the Alexandria database"}, "values": {"filled_shells": {"Ni 3d": {"electrons_per_atom": 8.8, "centre_eV": -2.12, "lower_mark_eV": -4.2, "upper_mark_eV": -0.5}, "Ru 4d": {"electrons_per_atom": 7.2, "centre_eV": -3.77, "lower_mark_eV": -6.7, "upper_mark_eV": -1.0}, "Ir 5d": {"electrons_per_atom": 7.9, "centre_eV": -3.93, "lower_mark_eV": -6.5, "upper_mark_eV": -0.9}}, "states_at_the_fermi_level_per_eV_per_atom": 1.18, "mean_states_per_eV_per_atom_in_ranges_from_the_fermi_level": {"−1.5 to 0 eV": 1.34, "−0.3 to 0 eV": 1.15, "0 to 0.3 eV": 1.23, "0 to 1.5 eV": 0.94}, "shares_at_the_fermi_level_percent": {"Ni 3d": 45, "Ir 5d": 36, "Ru 4d": 13, "the rest": 6}, "states_at_the_fermi_level_per_eV_per_atom_of_its_element": {"Ni 3d": 1.25, "Ru 4d": 1.05, "Ir 5d": 1.0}}, "ground_state": {"method": "r²SCAN", "program": "our DFT code", "energy_above_hull_meV_per_atom": 70, "magnetic_order": "ferromagnetic"}, "notes_on_the_results": {"notes": ["Within 1.5 eV of the Fermi level the density of states, per eV and atom and averaged over about 0.1 eV, is highest (1.49) at −0.45 eV. Within 1.5 eV of the Fermi level it is lowest (0.29) at +1.45 eV."]}, "run_times": {"this_property": ["Our DFT code, r²SCAN single point with density of states (14 atoms, 324 k-points, 1,936-point k-mesh for the density of states, spin-polarised): 1.9 min on 16 vCPUs (Intel Xeon)."]}}